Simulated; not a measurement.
{"formula": "KAgO", "space_group": "I4/mmm", "property": "point defect", "of": {"defect": "Sr on Ag's site"}, "method": {"name": "HSE06 supercell at one k-point, with the atoms held where r²SCAN left them after a search in PBEsol, and corrected for its size", "program": "VASP 6.6.1, with our DFT code for the band gap and the permittivities, and pydefect 0.10.1 for the correction"}, "notes": ["Charges from +1 to −1 were calculated, in a supercell of 48 atoms whose images lie 10.9 Å apart. There, at one mean-value k-point, away from Γ, VASP relaxed eight defect structures with PBEsol, and then, with r²SCAN, the best at each charge that the defect held. A relaxation stops, often at its first step in the second functional, once it is predicted to gain under 4 meV more in the first or 8 meV in the second, and that gain is counted. One that runs out of steps may have up to 50 meV left. The size correction (after Kumagai and Oba) uses a static permittivity of 5.0 to 6.3 by axis.", "Only the nearest neighbours are listed, so longer bonds may be left out.", "The remaining notes are on the crystal's structure and ground state.", "r²SCAN puts Cu's and Ag's filled d levels too high, so such a compound's gap is typically 0.8 to 1.5 eV too narrow, and can close."], "caution": "Some of these results are doubtful; see the notes after them.", "structure": {"cell": {"a": 9.837, "c": 5.447}, "sites": [["K", "8i", 0.3213, 0, 0], ["Ag", "8h", 0.3513, 0.3513, 0], ["O", "8j", 0.2049, 0.5, 0]], "relaxed_in": "r²SCAN", "starting_structure": "a measured one from the Crystallography Open Database"}, "values": {"host_band_gap_eV": 2.94, "stable_charges": [1, 0], "further_charges_may_be_stable": true, "transition_levels": [{"charges": "+1/0", "above_valence_band_eV": 2.61, "below_conduction_band_eV": 0.33}]}, "ground_state": {"method": "r²SCAN", "program": "our DFT code", "energy_above_hull_meV_per_atom": 0, "magnetic_order": "none"}, "notes_on_the_results": {"notes": ["VASP then ran HSE06 on three of the defect's structures and on the perfect cell, with the atoms held. Those are the states that were stable in r²SCAN or might become so, and the hybrid hasn't tested any other charge. The valence-band top is the perfect cell's highest level, moved by r²SCAN's step from its k-point to the true top, and the gap of 2.9 eV is HSE06's by our DFT code.", "As the Fermi level rises through the gap, the defect's charge goes from +1 to 0. (+1/0) lies 2.61 eV above the valence-band top and 0.33 eV below the conduction-band bottom. No negative state was found to be stable in the gap (though the crossing (0/−1) lies only 0.25 eV inside the conduction band).", "Counting from the valence-band top, the study from r²SCAN's energies, in the same gap, has (+1/0) at 2.53 eV. Not all of that study's levels are settled.", "At a charge of +1, it has 2 O at 2.24 Å, where Ag had 2 O at 2.05 Å, and lies 0.9 Å off the site. At a charge of 0, with one unpaired electron, it has 2 O at 2.28 Å, where Ag had 2 O at 2.05 Å, and lies 0.5 Å off the site.", "At a charge of −1 the extra electrons spread widely from each of the search's usual starting structures that settled in PBEsol, whose conduction band lies too low. So two distorted starting structures were relaxed again at a k-point where that band lies 0.26 eV higher. The lowest structure that kept those electrons localised gave no such state back at the usual k-point, with its atoms held. A DX centre isn't ruled out.", "HSE06 often makes so wide a gap too narrow, by a few tenths of an eV or, in the widest, by over 2 eV, so levels may lie further from one edge or both than is given, and one just inside the true gap may be missed."], "on_the_method": {"known_error": "Twenty donors' levels were 0.13 eV from measured ones on average, but the eight deeper than 0.1 eV were 0.3 off and the worst 1.2."}}, "run_times": {"this_property": ["Our DFT code, r²SCAN single point (12 atoms, 45 k-points): 5 s on 4 vCPUs (Intel Xeon).", "Our DFT code, HSE06 single point with band energies (12 atoms, 45 k-points, bands at 2 k-points): 47 s on 16 vCPUs (Intel Xeon).", "Our DFT code, r²SCAN single point with band energies (12 atoms, 81 k-points, bands at 4 k-points): 7 s on 4 vCPUs (Intel Xeon).", "Our DFT code, r²SCAN DFPT Γ-point phonons, permittivity and Born charges with their ground state (12 atoms, 81 k-points, further k-points of its own for the field's response): 36 s on 16 vCPUs (AMD EPYC).", "pydefect, finite-size charge corrections, 10 runs: 2 to 3 s each on 4 vCPUs (Intel Xeon), summing to 23 s.", "Its runs, timed or not, include those on the perfect crystal, and the semilocal search for the defect's structures."]}}